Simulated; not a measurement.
{"formula": "Sm2HfS5", "space_group": "Pnma", "property": "electric field gradients and quadrupole couplings", "method": {"name": "r²SCAN", "program": "our DFT code", "known_error": "In our tests on 74 crystals, 83 quadrupole couplings of various elements lay typically 10% from the measured ones, and within 25% four times in five, though small ones can be far off."}, "notes": ["The gradients are for atoms at rest. Vzz is the tensor's principal value of largest size. A coupling is the size of eQVzz/h, for the isotope's tabulated quadrupole moment Q (Stone, IAEA, INDC(NDS)-0833, 2021). A site's number counts its element's sites in the structure's order.", "Spin–orbit coupling is left out, which can move the gradients at and beside Hf. In our tests it moved some heavy elements' by next to nothing, and Bi's in Bi₂Se₃ by over half.", "Any hyperfine field from the 4f moments of Sm is left out.", "The remaining notes are on the crystal's structure and ground state.", "Sm is calculated as trivalent, with its 4f electrons held in the core, so their moment and levels are left out. Its PAW file is pslibrary's, regenerated with an added f projector that was set by agreement with VASP.", "Sm's empty 4f level may really lie below the conduction band, and narrow the gap.", "The gap in r²SCAN is typically 20 to 30% too narrow, by our tests.", "The ground state's values with spin–orbit coupling are our DFT code's without it, plus the changes that VASP finds in r²SCAN, since our DFT code can't add it with our PAW files that hold 4f electrons in the core."], "caution": "Some of these results are doubtful; see the notes after them.", "structure": {"cell": {"a": 11.586, "b": 7.88, "c": 7.331}, "sites": [["Sm", "8d", 0.177, 0.0017, 0.0301], ["Hf", "4c", 0.4935, 0.25, 0.0735], ["S", "4c", 0.206, 0.25, 0.318], ["S", "4c", 0.3175, 0.25, 0.8396], ["S", "4c", 0.4956, 0.25, 0.444], ["S", "8d", 0.0881, 0.0352, 0.6631]], "relaxed_in": "r²SCAN", "starting_structure": "a calculated one from the Materials Project"}, "values": {"sites": {"Sm": {"Vzz_1e21_V_per_m2": null}, "Hf": {"Vzz_1e21_V_per_m2": -12.0, "asymmetry": 0.67, "isotope": "177Hf", "quadrupole_coupling_size_MHz": 978, "highest_NQR_line_MHz": 200}, "S1": {"Vzz_1e21_V_per_m2": 1.98, "asymmetry": 0.6, "Vzz_axis": "along b", "isotope": "33S", "quadrupole_coupling_size_MHz": 3.33, "highest_NQR_line_MHz": 1.76}, "S2": {"Vzz_1e21_V_per_m2": 1.19, "asymmetry": 0.96, "Vzz_axis": "along c", "isotope": "33S", "quadrupole_coupling_size_MHz": 2.0, "highest_NQR_line_MHz": 1.14}, "S3": {"Vzz_1e21_V_per_m2": 0.71, "asymmetry": 0.28, "Vzz_axis": "at 56° to its shortest bond (to Hf)", "isotope": "33S", "quadrupole_coupling_size_MHz": 1.2, "highest_NQR_line_MHz": 0.607}, "S4": {"Vzz_1e21_V_per_m2": 2.43, "asymmetry": 0.62, "Vzz_axis": "at 83° to its shortest bond (to Hf)", "isotope": "33S", "quadrupole_coupling_size_MHz": 4.08, "highest_NQR_line_MHz": 2.17}}}, "ground_state": {"method": "r²SCAN", "program": "our DFT code", "energy_above_hull_meV_per_atom": 0, "magnetic_order_without_4f_moments": "none"}, "notes_on_the_results": {"notes": ["In 10²¹ V/m², Vzz comes out as +7.34 (asymmetry 0.39) at Sm. That isn't given as a value, since the 4f electrons are frozen as a round shell, which leaves out their own gradient.", "By Löwdin's projections, S1's p orbital along the axis of Vzz holds 1.56 electrons, and the two across it 1.59 each on average; S2's p orbital along the axis of Vzz holds 1.58 electrons, and the two across it 1.60 each on average; S4's p orbital along the axis of Vzz holds 1.55 electrons, and the two across it 1.58 each on average. These counts move charge from anions to cations, so they compare only between sites with like neighbours, and to about 0.03 electron. In our tests an imbalance of under 0.2 electron followed the gradient poorly.", "Where the asymmetry is near 1, Vzz's sign and axis say little."]}, "run_times": {"this_property": ["Our DFT code, r²SCAN single point with electric field gradients (32 atoms, 72 k-points): 19 s on 16 vCPUs (AMD EPYC).", "Our DFT code, r²SCAN single point (32 atoms, 72 k-points): 37 s on 16 vCPUs (AMD EPYC).", "Together these used 15 vCPU-minutes."]}}